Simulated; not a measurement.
{"formula": "Na3Ca2PdO6", "space_group": "C2/m", "property": "magnetic ground state among collinear orders", "method": {"name": "r²SCAN", "program": "dft", "known_error": "On oxides and halides that come out as metals without a U in our tests, it told rightly whether a magnet has a net moment or is an antiferromagnet in 25 of 44, and gave moments to 32 of 38 that have no magnetic order. Its competing phases and elements may have used any of our builds. Put on one zero, their energies agreed within 0.13 meV per atom in nine of ten, but about one magnetic run in fifty ended in another state."}, "notes": ["The moments are spins alone, and a site's is that within a sphere whose radius is about 0.4 of its atom's shortest bond.", "A label such as O1 counts that element's sites, in the structure's order.", "Without a U, r²SCAN can turn an insulating oxide or halide with moments into a metal.", "r²SCAN can give a metal moments that are too large, or that the real one lacks, and can choose the wrong order."], "caution": "Some of these results are doubtful; see the notes after them.", "structure": {"cell": {"a": 5.659, "b": 9.826, "c": 5.729, "beta": 109.32}, "sites": [["Na", "2a", 0, 0, 0], ["Na", "4g", 0, 0.3402, 0], ["Ca", "4h", 0, 0.1678, 0.5], ["Pd", "2d", 0, 0.5, 0.5], ["O", "4i", 0.2763, 0, 0.7097], ["O", "8j", 0.2195, 0.3528, 0.718]], "relaxed_in": "r²SCAN", "starting_structure": "a calculated one from the Alexandria database"}, "values": {"magnetic_order": "ferromagnetic", "kind_of_order_is_decided_in_this_method": true, "net_moment_μB_per_formula_unit": 1.0, "magnetisation_T": 0.078, "site_moments_μB": {"Pd": 0.3, "O1": 0.13, "O2": 0.08}, "spin_polarisation_at_fermi_level_percent": -99, "whole_band_gap_of_the_insulating_spin_eV": 2.22, "list_of_orders": [{"order": "parallel spins", "energy_meV_per_magnetic_atom": 0}, {"order": "spins opposed in 1/3 of the Pd–Pd pairs at 5.67 Å, none at 5.73 Å and half at 6.59 Å", "energy_meV_per_magnetic_atom": 10.5}, {"order": "spins opposed in 2/3 of the Pd–Pd pairs at 5.67 Å, none at 5.73 Å and all at 6.59 Å", "energy_meV_per_magnetic_atom": 18.9}, {"order": "spins opposed in 2/3 of the Pd–Pd pairs at 5.67 Å, none at 5.73 Å and none at 6.59 Å", "energy_meV_per_magnetic_atom": 19.8}]}, "ground_state": {"method": "r²SCAN", "program": "dft", "energy_above_hull_meV_per_atom": 48}, "notes_on_the_results": {"notes": ["By their coarse meshes of k-points, the list's energies can be several meV off.", "The polarisation is averaged over about 0.1 eV, and is negative since it favours the minority spin.", "This is the lowest state found from eight collinear starts. The list's distances and energies, per Pd, are from rougher runs with fewer k-points, on the structure relaxed from parallel spins. With the two compared states relaxed and with the full k-points, the best other state of short period (spins opposed in 2/3 of the pairs at 5.67 Å, none at 5.73 Å and all at 6.59 Å) lies 14.7 meV per Pd higher. An order that turns over less often, as with two layers up and two down, or unevenly, as with one spin in four, lies closer to parallel spins, at +10.2 meV per Pd with the full k-points, but isn't counted as the best other state. The list leaves out further states, from +27 up.", "The ground state's Fermi level lies about 0.3 eV below a gap of about 1.8 eV, with 1 hole between them for every 12 atoms. It is a half-metal, with its gap in the majority spin."]}}